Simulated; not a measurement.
{"subject": "A step of wet etching: the Sc–O bond of Sc(OH)₂(H₂O)–OSc(OH)₂(H₂O), attacked in water by OH⁻, with 3 further water molecules", "context": "The cluster is a free molecule that stands for one site of Sc₂O₃, with no lattice to hold it. A metal starts with at most four neighbours here, fewer than it has in many solids, and so may react far more easily than its film. Its levels include its uptake of water, which is taken to be fast, so they aren't like for like with a nonmetal's. It can take up only the case's own few waters, which it shares with any second metal, so it may still have too few. The etchant is met in TMAH, KOH and ammonia baths. Clusters and etchants are crossed systematically, so this needn't be a workable etch, and one step's rate isn't a film's etch rate.", "cluster_smiles": "[OH][Sc]([OH])(<-[OH2])[O:2][Sc:1]([OH])([OH])<-[OH2]", "etchant_smiles": "[OH-:3]", "numbered_atoms": "1 is the centre, 2 leaves it, and 3 or an atom like it attacks. Protons on N, O, S and halogens are free to move, so the names are of the starting forms.", "total_charge": -1, "method": {"search": "A learned potential (OrbMol-v2), with a correction for the solvent that we fitted to DFT, searched at random for the complexes, intermediates and saddles, with protons passing directly or by way of the other molecules. It kept only paths on which the named etchant breaks the named bond, though a water may bind the centre too, and which leave the cluster's other bonds whole. So an attack by another of the molecules, on another bond or on a capping group may be faster. It also left out structures with a further bridge to a metal, which can be much lower. Most of that search ran on a quicker network that we taught to copy the potential, which then refined the lowest. A second search tried more of the waters on each metal, and other ways of sharing them and their protons, at the minima and saddles of the likelier paths, and a third did so again at those that then seemed to decide the barrier. DFT converged those that seemed clearly lower, and ωB97M-V chose among them. B3LYP-D4 binds each of a metal's ligands about 10 kJ/mol more weakly than ωB97M-V. That, and its liking for H₃O⁺, were then allowed for in choosing those forms, the paths and the side wells. All structures are closed shells, so no path by way of radicals, or of the solid's own electrons and holes, was searched.", "structures_and_vibrations": "B3LYP-D4 in PySCF, in a C-PCM continuum of water with SMD's radii (but at least 2 Å for metals), then converged the lowest candidates, followed each saddle downhill to both its ends by relaxations in short steps, and gave the vibrations, by differences of its forces. Its basis is def2-SVP on H to F, and def2-TZVP on heavier atoms without the main groups' f functions, with diffuse functions on N, chalcogens and halogens. Every structure, vibration and energy here is from DFT or beyond. ", "energies": "Final energies are single points by PySCF, in the def2-TZVPD basis with density fitting, in SMD's continuum of water at 25 °C, with SMD18's radii for Br and I and at least 2 Å for each metal. Elements past Kr have def2's scalar-relativistic core potentials, and there is no other relativity, no spin–orbit coupling and no counterpoise correction. The second continuum is C-PCM, with 1.2 times the van der Waals radii (1.32 Å for H, and at least 2.4 Å for metals) and no surface tensions. The values in a vacuum are on the same structures. There most ions with two or more negative charges don't bind their last electrons, which only the basis holds in. CCSD(T) is a composite estimate of its basis limit in a vacuum, with ωB97M-V's solvation energy added: Hartree–Fock in quadruple zeta, MP2's correlation extrapolated from triple and quadruple zeta (both by PySCF), and Psi4's DLPNO-CCSD(T) less its local MP2 in triple zeta, with its normal cut-offs, but for a tight one on pairs and looser ones on triples. The bases are jun-cc-pV(n+d)Z for H, B to F and Al to Cl, cc-pwCVnZ for the d block, and aug-cc-pwCVnZ less its highest diffuse shell for the heavier p block, with core potentials from Cu on. The d block's outer cores and the heavier p block's d shells are correlated, and other cores are frozen. On 14 small reactions of ours, the local approximation was 0.014 eV (0.6% of their mean size) from canonical CCSD(T) on average, and at most 0.04 eV (3%), and bound every complex a little too weakly.", "charges_and_bond_orders": "Charges, Wiberg's bond orders (both in intrinsic atomic orbitals) and frontier levels are ωB97M-V's in SMD. Atoms are numbered by their lines in that point's own structure, and angles are in degrees.", "free_energies": "A free energy adds to each method's energy the zero-point and thermal terms of a rigid rotor and harmonic oscillator, with Grimme's free-rotor entropy for soft modes, at 1 mol/L. Each state is the lowest arrangement that was found for it, with no symmetry number or entropy of conformers, so values are for one bond. Changes of conformer and of hydrogen bonds, the moves of protons away from an intermediate's centre or within the reactants' and products' complexes, and a metal's uptake of water are all taken to be fast.", "barriers_and_rates": "The barrier is the largest rise in free energy along the path, from the separate reactants, their complex, or any intermediate that is reached before that rise's top. B3LYP-D4, with estimated thermal terms, judges which minima off the path are so reached. But where such a minimum seemed deep enough to raise the barrier, and its way in lay within about 30 kJ/mol of that top, ωB97M-V at 25 °C settles it for all methods. Every method's barrier is along the path that is lowest by ωB97M-V, which needn't be its own lowest. Rates are Eyring's, with no tunnelling or recrossing. The continuum is that of pure water at 25 °C at every temperature, which is a rough stand-in for a hot or concentrated bath, and its own entropy is counted in the energy. Bringing molecules together costs a gas's entropy here, so a barrier from the separate reactants probably grows too fast with temperature, by roughly 15 kJ/mol in 100 K, and these rates give no reliable activation energy."}, "known_errors": "These calculations missed their check against measurements, in every method. On 31 measured rates of molecules in water, ωB97M-V's barriers are 13 kJ/mol (17%) off on average, which is over a hundredfold in rate. It orders 49 of 53 clearly different pairs of molecules' rates rightly, but its differences are about as far off as the measured ones are large. Against 19 etch rates of Si, Ge and their compounds, each taken as one site's barrier, it's 27 kJ/mol (30%) off, and orders only 16 of 21 clear pairs rightly, so it doesn't predict selectivities. Its 22 activation energies are 30 kJ/mol (51%) too low on average. No molecule tested an oxidation, fluoride's attack on Si, or any bond of Si or Ge but Si–O, and nothing tested HfO₂, ZrO₂, a low-k film or any III–V compound but AlN. For metals, ωB97M-V's barriers are 15 kJ/mol (29%) too low on average for eight exchanges on dissolved Al and Ga. Against nine etch rates of metals' oxides they are 44 (54%) too low, and order only 8 of 14 clear pairs rightly. Water's own path also runs in such a bath, so a barrier above water's doesn't mean that this etchant slows the step. In our own tests, three new searches in place of the one, with an earlier and less thorough way of following them up, moved 102 barriers by 4 kJ/mol (6%) on average, 13 of them by over 10, and by at most 26. Converging and vibrating the structures again in a triple-zeta basis on every atom moved 21 smaller cases' barriers by 1.2 kJ/mol (1.4%) on average, and by at most 4. The forces leave out the grid's response. Adding it, on a finer grid, moved 34 structures' free energies by 0.3 kJ/mol on average (0.4% of a typical barrier), and by at most 3.", "separate_reactants": {"about": "The zero of every level is the cluster alone at 1 mol/L, and the etchant together with its waters at 1 mol/L, each in the continuum. The cluster's form has OH(Sc) and OH(Sc)(Sc) in place of the named form's O(Sc)(Sc) and OH₂(Sc), since none was found that is clearly lower by ωB97M-V. Its metal has taken up no more water there, so the other levels include any that it then binds.", "cluster": {"centre": "Sc6", "centre's_charge": 1.46, "centre's_neighbours": [{"atoms": "Sc6–O5", "group": "OH(Sc), which leaves", "length_ang": 2.069, "bond_order": 0.47, "charge": -0.84, "hydrogen_bonds_accepted": 0}, {"atoms": "Sc6–O7", "group": "OH", "length_ang": 1.958, "bond_order": 0.78, "charge": -0.93, "hydrogen_bonds_accepted": 0, "angle_from_the_leaving_atom": 110}, {"atoms": "Sc6–O8", "group": "OH", "length_ang": 1.951, "bond_order": 0.78, "charge": -0.93, "hydrogen_bonds_accepted": 0, "angle_from_the_leaving_atom": 111}, {"atoms": "Sc6–O9", "group": "OH", "length_ang": 2.017, "bond_order": 0.59, "charge": -0.88, "hydrogen_bonds_accepted": 1, "angle_from_the_leaving_atom": 100}], "highest_filled_eV": -10.714, "lowest_empty_eV": 0.479, "imaginary_modes_counted_as_real_per_cm": ["23i"]}, "etchant_with_its_waters": {"molecules": "OH⁻ + 3 H₂O", "highest_filled_eV": -9.85}}, "mechanism": "hydrolysis, in which the metal's uptake of water isn't counted as a step of its own", "lowest_path_found": [{"point": "the reactants' complex", "molecules": "Sc₂H₁₃O₁₀⁻ + H₂O", "free_energy_at_25_C_kJ_per_mol": {"ωB97M-V": -92.7, "PBE0-D3(BJ)": -69.2, "r²SCAN-D4": -88.4, "LC-ωPBE-D3(BJ)": -76.3, "ωB97M-V in C-PCM": -121.4}, "energy_without_thermal_terms_by_ωB97M-V_kJ_per_mol": -185.9, "centre": "Sc6", "centre's_charge": 1.3, "centre's_neighbours": [{"atoms": "Sc6–O5", "group": "OH(Sc), which leaves", "length_ang": 2.173, "bond_order": 0.38, "charge": -0.87, "hydrogen_bonds_accepted": 0}, {"atoms": "Sc6–O7", "group": "OH₂", "length_ang": 2.306, "bond_order": 0.26, "charge": -0.75, "hydrogen_bonds_accepted": 0, "angle_from_the_leaving_atom": 88}, {"atoms": "Sc6–O8", "group": "OH", "length_ang": 2.03, "bond_order": 0.67, "charge": -0.97, "hydrogen_bonds_accepted": 0, "angle_from_the_leaving_atom": 167}, {"atoms": "Sc6–O9", "group": "OH", "length_ang": 2.075, "bond_order": 0.53, "charge": -0.91, "hydrogen_bonds_accepted": 1, "angle_from_the_leaving_atom": 90}, {"atoms": "Sc6–O11", "group": "OH₂", "length_ang": 2.277, "bond_order": 0.28, "charge": -0.74, "hydrogen_bonds_accepted": 0, "angle_from_the_leaving_atom": 80}, {"atoms": "Sc6–O12", "group": "OH", "length_ang": 2.011, "bond_order": 0.7, "charge": -0.96, "hydrogen_bonds_accepted": 0, "angle_from_the_leaving_atom": 92}]}, {"point": "saddle 1", "what": "Between the two ends of its descents, Sc6–O5 breaks.", "unstable_mode_per_cm": "56i", "that_mode_mostly_changes": ["O5–Sc6"], "free_energy_at_25_C_kJ_per_mol": {"ωB97M-V": -52.2, "PBE0-D3(BJ)": -27.8, "r²SCAN-D4": -50.8, "LC-ωPBE-D3(BJ)": -35.9, "ωB97M-V in C-PCM": -77.9}, "energy_without_thermal_terms_by_ωB97M-V_kJ_per_mol": -139.7, "centre": "Sc6", "centre's_charge": 1.34, "centre's_neighbours": [{"atoms": "Sc6–O5", "group": "OH(Sc), which leaves", "length_ang": 3.141, "bond_order": 0.06, "charge": -0.87, "hydrogen_bonds_accepted": 1}, {"atoms": "Sc6–O7", "group": "OH", "length_ang": 2.09, "bond_order": 0.49, "charge": -0.92, "hydrogen_bonds_accepted": 1, "angle_from_the_leaving_atom": 80}, {"atoms": "Sc6–O9", "group": "OH", "length_ang": 1.983, "bond_order": 0.76, "charge": -0.93, "hydrogen_bonds_accepted": 0, "angle_from_the_leaving_atom": 158}, {"atoms": "Sc6–O11", "group": "OH", "length_ang": 2.057, "bond_order": 0.55, "charge": -0.91, "hydrogen_bonds_accepted": 1, "angle_from_the_leaving_atom": 93}, {"atoms": "Sc6–O12", "group": "OH", "length_ang": 2.022, "bond_order": 0.66, "charge": -0.97, "hydrogen_bonds_accepted": 0, "angle_from_the_leaving_atom": 76}, {"atoms": "Sc6–O13", "group": "OH₂", "length_ang": 2.281, "bond_order": 0.26, "charge": -0.77, "hydrogen_bonds_accepted": 0, "angle_from_the_leaving_atom": 53}]}, {"point": "the products' complex", "molecules": "ScH₉O₆ + ScH₆O₅⁻", "free_energy_at_25_C_kJ_per_mol": {"ωB97M-V": -68.4, "PBE0-D3(BJ)": -44.1, "r²SCAN-D4": -63.6, "LC-ωPBE-D3(BJ)": -51.9, "ωB97M-V in C-PCM": -96.4}, "energy_without_thermal_terms_by_ωB97M-V_kJ_per_mol": -150.4, "centre": "Sc6", "centre's_charge": 1.36, "centre's_neighbours": [{"atoms": "Sc6–O5", "group": "OH₂(Sc), which leaves", "length_ang": 3.749, "bond_order": 0, "charge": -0.75, "hydrogen_bonds_accepted": 0}, {"atoms": "Sc6–O7", "group": "OH₂", "length_ang": 2.257, "bond_order": 0.29, "charge": -0.76, "hydrogen_bonds_accepted": 0}, {"atoms": "Sc6–O8", "group": "OH", "length_ang": 2.047, "bond_order": 0.55, "charge": -0.91, "hydrogen_bonds_accepted": 1}, {"atoms": "Sc6–O9", "group": "OH", "length_ang": 2.015, "bond_order": 0.69, "charge": -0.96, "hydrogen_bonds_accepted": 0}, {"atoms": "Sc6–O11", "group": "OH", "length_ang": 2.053, "bond_order": 0.54, "charge": -0.92, "hydrogen_bonds_accepted": 1}, {"atoms": "Sc6–O12", "group": "OH", "length_ang": 2.012, "bond_order": 0.69, "charge": -0.97, "hydrogen_bonds_accepted": 0}]}], "barrier": {"at_25_C_kJ_per_mol": {"ωB97M-V": 40.5, "PBE0-D3(BJ)": 41.4, "r²SCAN-D4": 37.6, "LC-ωPBE-D3(BJ)": 40.4, "ωB97M-V in C-PCM": 43.5}, "range_over_the_methods_kJ_per_mol": 5.9, "that_range_as_percent_of_ωB97M-V's_barrier": 15, "by_ωB97M-V_it_runs": "from the reactants' complex to saddle 1", "its_parts_by_ωB97M-V_kJ_per_mol": {"energy_in_a_vacuum": 90.9, "the_continuum": -44.8, "zero_point_energy": -5.2, "thermal_enthalpy": 0.6, "minus_T_times_entropy": -1.1}, "the_same_rise_by_the_structures'_B3LYP-D4_kJ_per_mol": 45.0}, "rates": [{"celsius": 25, "barrier_by_ωB97M-V_kJ_per_mol": 40.5, "log10_of_the_rate_per_second_with_1_mol_per_L_of_etchant": {"ωB97M-V": 5.7, "PBE0-D3(BJ)": 5.5, "r²SCAN-D4": 6.2, "LC-ωPBE-D3(BJ)": 5.7, "ωB97M-V in C-PCM": 5.2}}, {"celsius": 80, "barrier_by_ωB97M-V_kJ_per_mol": 40.4, "log10_of_the_rate_per_second_with_1_mol_per_L_of_etchant": {"ωB97M-V": 6.9, "PBE0-D3(BJ)": 6.8, "r²SCAN-D4": 7.3, "LC-ωPBE-D3(BJ)": 6.9, "ωB97M-V in C-PCM": 6.4}}], "net_reaction": {"about": "That bond's reaction with the neutral reagent, between separate molecules in the continuum with no explicit water, each at 1 mol/L but for water, which is pure. The form of [OH][Sc]([OH])(<-[OH2])[O][Sc]([OH])([OH])<-[OH2] that is used has OH(Sc) and OH(Sc)(Sc) in place of the named form's O(Sc)(Sc) and OH₂(Sc), since none was found that is clearly lower by ωB97M-V. Against eight measured equilibria, ωB97M-V's net reactions are 28 kJ/mol (109%) too favourable for the four in which HF replaces a borate's OH, and 6 (47%) off on average for the rest.", "smiles": "O + [OH][Sc]([OH])(<-[OH2])[O][Sc]([OH])([OH])<-[OH2] >> [OH][Sc]([OH])([OH])<-[OH2] + [OH][Sc]([OH])([OH])<-[OH2]", "free_energy_at_25_C_kJ_per_mol": {"ωB97M-V": 34.9, "PBE0-D3(BJ)": 41.7, "r²SCAN-D4": 39.0, "LC-ωPBE-D3(BJ)": 39.7, "CCSD(T)": 38.1, "ωB97M-V in C-PCM": 41.1}, "energy_without_thermal_terms_by_ωB97M-V_kJ_per_mol": 63.3}, "starts_in_the_search": 11348, "series": ["M(OH)₂(H₂O)–OM(OH)₂(H₂O), in which what changes is the element M", "Sc(OH)₂(H₂O)–OSc(OH)₂(H₂O) with each etchant"], "structures_ang": {"the separate cluster": ["O -1.717 0.065 -2.332", "Sc -1.413 0.875 -0.599", "O -2.883 1.906 0.095", "O 0.380 2.009 -0.676", "O -0.789 -0.572 0.709", "Sc 1.168 -1.219 0.883", "O 1.619 -1.503 2.767", "O 1.475 -2.840 -0.157", "O 2.131 0.388 0.133", "H -2.370 0.312 -3.000", "H -3.720 2.187 -0.300", "H 0.440 2.872 -0.238", "H 1.185 1.424 -0.358", "H 1.774 -2.362 3.184", "H 1.221 -3.002 -1.076", "H -1.407 -0.846 1.405", "H 2.907 0.306 -0.440"], "the reactants' complex": ["O 3.988 0.442 -0.265", "Sc 2.066 -0.027 0.039", "O 2.216 -1.909 -0.726", "O 1.503 -0.517 1.923", "O 0.367 0.299 -1.115", "Sc -1.607 0.883 -0.419", "O -1.056 -0.022 1.630", "O -3.500 0.984 0.307", "O -0.800 2.620 0.381", "O 1.681 2.112 0.576", "O -2.010 -1.296 -0.940", "O -2.116 1.585 -2.233", "O -0.102 -3.110 -0.518", "H 4.312 1.333 -0.073", "H 2.982 -2.468 -0.537", "H 1.626 -1.433 2.211", "H -0.136 -3.814 -1.182", "H -1.349 0.523 2.375", "H -3.728 0.592 1.161", "H -3.028 1.847 -2.418", "H -0.944 3.430 -0.128", "H 2.028 2.446 1.417", "H -2.818 -1.659 -0.549", "H -1.296 -1.982 -0.787", "H -0.083 -0.231 1.808", "H 0.307 -0.322 -1.855", "H 0.814 -2.691 -0.614", "H 0.682 2.381 0.531"], "saddle 1": ["O -3.357 -0.034 0.807", "Sc -1.499 -0.769 0.947", "O -1.388 -0.665 -1.310", "O 0.477 -1.749 0.710", "O -0.463 0.991 1.172", "Sc 1.770 1.357 -1.005", "O 2.453 -0.386 -0.076", "O -2.187 -2.905 0.350", "O 3.428 2.066 -1.831", "O -1.688 -1.373 2.852", "O 0.804 0.164 -2.374", "O 0.498 2.895 -1.330", "O 1.847 2.073 1.159", "H -3.727 0.352 0.002", "H -2.111 -0.181 -1.735", "H 1.304 -1.211 0.381", "H -0.966 -1.811 3.321", "H 3.022 -0.259 0.697", "H -2.551 -2.990 -0.546", "H 0.009 3.370 -0.647", "H 4.221 1.514 -1.875", "H -2.846 -3.308 0.937", "H 1.282 -0.632 -2.646", "H -0.522 -0.336 -1.752", "H 0.519 -2.622 0.295", "H -0.994 1.749 0.886", "H 0.925 1.670 1.350", "H 1.742 3.031 1.260"], "the products' complex": ["O -2.011 -0.508 0.737", "Sc -0.352 -1.051 1.799", "O -0.709 -3.011 2.096", "O -0.862 -0.391 3.624", "O 0.522 0.946 1.312", "Sc -0.052 1.477 -2.355", "O -1.832 0.256 -1.695", "O 1.005 -0.266 -2.172", "O 1.489 2.639 -2.933", "O 0.638 -1.705 -0.096", "O -0.411 2.432 -0.574", "O -1.128 1.795 -4.026", "O 1.828 -1.279 2.576", "H -2.707 -0.010 1.188", "H -0.815 -3.361 2.991", "H -1.223 -0.995 4.287", "H 0.480 -2.610 -0.398", "H -1.914 -0.058 -0.719", "H 1.942 -0.247 -2.413", "H -0.727 2.301 -4.746", "H 2.244 2.804 -2.351", "H 0.793 -1.131 -0.937", "H -0.022 3.312 -0.468", "H 0.157 1.548 0.567", "H -2.085 -0.499 -2.246", "H 1.485 1.047 1.306", "H 2.361 -1.951 2.123", "H 1.904 -1.484 3.522"]}, "run_times": ["search by a learned potential (OrbMol-v2) plus a model of solvation (28 atoms): 762 s on 32 vCPUs (AMD EPYC).", "convergence of saddles, with the descents to their ends, by B3LYP-D4 in C-PCM water, in PySCF, 3 runs (28 atoms): 522 to 3,033 s each on 16 vCPUs (AMD EPYC, Intel Xeon).", "relaxation of the lowest candidates by B3LYP-D4 in C-PCM water, in PySCF, 3 runs (28 atoms): 403 to 656 s each on 16 vCPUs (AMD EPYC, Intel Xeon).", "search by a learned potential (OrbMol-v2) plus a model of solvation, 7 runs (11 to 28 atoms): 74 to 933 s each on 16 vCPUs (AMD EPYC, Intel Xeon).", "vibrations by B3LYP-D4 in C-PCM water, in PySCF, 4 runs (28 atoms): 698 to 965 s each on 32 vCPUs (AMD EPYC).", "def2-TZVPD single points in PySCF, in four functionals in SMD water, and in ωB97M-V also in C-PCM and a vacuum, 5 runs (28 atoms): 800 to 816 s each on 8 vCPUs (AMD EPYC).", "relaxation of the lowest candidates by B3LYP-D4 in C-PCM water, in PySCF, 2 runs (17 atoms): 308 to 338 s each on 8 vCPUs (AMD EPYC).", "vibrations by B3LYP-D4 in C-PCM water, in PySCF, 2 runs (17 atoms): 398 to 406 s each on 16 vCPUs (AMD EPYC).", "def2-TZVPD single points in PySCF, in four functionals in SMD water, and in ωB97M-V also in C-PCM and a vacuum, 5 runs (3 to 17 atoms): 18 to 538 s each on 4 vCPUs (AMD EPYC).", "relaxation of the lowest candidates by B3LYP-D4 in C-PCM water, in PySCF, 3 runs (3 to 11 atoms): 17 to 136 s each on 4 vCPUs (AMD EPYC).", "vibrations by B3LYP-D4 in C-PCM water, in PySCF, 3 runs (3 to 11 atoms): 7 to 135 s each on 4 vCPUs (AMD EPYC).", "search by a learned potential (OrbMol-v2) plus a model of solvation, 2 runs (3 to 10 atoms): 10 to 258 s each on 4 vCPUs (AMD EPYC)."]}